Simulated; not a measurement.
{"formula": "V5CrGe2", "space_group": "P-4m2", "property": "magnetocrystalline anisotropy and orbital moments", "method": {"name": "r²SCAN with spin–orbit coupling, in the projected form, by second variation, summed by tetrahedra", "program": "dft", "known_error": "On 20 ferromagnetic metals in our tests, given their measured structures and orders, it had the measured easy direction for 16 and the anisotropy constant within a factor of two for 10, but another order can reverse its sign. r²SCAN has no unique form for spins that can tilt. On 60 random magnets with small cells, in the DFT code but with smearing, older PAW data and coarser k-meshes, the spin–orbit part in its multicollinear form, which we trust less, differed from the projected form's by a median of 21%, and had the other sign for 6. In the projected form, second variation came within 10% of self-consistent runs for 56 of the 58 of those that had both."}, "notes": ["The anisotropy is for 0 K, and includes the dipolar energy. We haven't tested the orbital moments against measurements.", "The remaining notes are on the crystal's structure and ground state.", "r²SCAN puts the magnetic metals Cr, Fe and Co too low in energy beside many of their compounds, so one that has been made can seem unstable, most of all where that element is among its competing phases.", "r²SCAN can give a metal moments that are too large, or that the real one lacks, and can choose the wrong order."], "structure": {"cell": {"a": 4.718, "c": 4.708}, "sites": [["V", "1a", 0, 0, 0], ["V", "4k", 0.253, 0.5, 0.2497], ["Cr", "1d", 0, 0, 0.5], ["Ge", "2g", 0, 0.5, 0.7508]], "relaxed_in": "r²SCAN", "starting_structure": "a calculated one from the Open Quantum Materials Database"}, "values": {"anisotropy_constant_MJ_per_m3": -0.039, "anisotropy_energy_meV_per_magnetic_atom": -0.013, "easy_plane_at_right_angles_to": "c", "direction_is_clear_of_the_k_point_error": true, "orbital_moments_μB": {"spins along c": {"V1": -0.01, "Cr": -0.006}, "spins along a": {"V1": -0.013, "Cr": -0.009}}}, "ground_state": {"method": "r²SCAN", "program": "dft", "energy_above_hull_meV_per_atom": 8, "magnetic_order": "antiferromagnetic"}, "notes_on_the_results": {"notes": ["In the calculated order, spins are opposed in all of the Cr–V1 pairs at 2.35 Å. An element's sites are numbered as they come in the structure. The real crystal's pattern can be another.", "Spin–orbit coupling is added to the collinear state by second variation. In r²SCAN the spin moments within atomic spheres are V1 ±0.80, Cr ±1.53 μB. The magnetic atoms are taken to be those of V1 and Cr.", "The spins lie in the plane at right angles to c. Along c they cost 0.0127 meV per magnetic atom more, so K = −0.0388 MJ/m³, to within about 0.0043 from the k-points and how they are summed.", "In meV per magnetic atom, the energy along a less that along c is made of +0.0024 from spin–orbit coupling in second variation with smearing, +0.0005 from removing the smearing and −0.0156 from the dipolar fields between the atoms (without a sample's shape). Half the change in each element's spin–orbit energy is V +0.0031, Cr +0.0014, Ge −0.0016. That splits what two elements cause together equally between them, and would add up to the first part if second order were exact.", "Orbital moments are means over a site's atoms, projected on orthogonalised (Löwdin) atomic orbitals, in second variation, and positive where parallel to the atom's spin.", "The dipolar part is summed over the spin density of the run without spin–orbit coupling. It leaves out each atom's field on itself, taking an atom to be all the points that lie nearest to it. With touching spheres as the atoms, it would be −0.0174 meV per magnetic atom, in place of −0.0156.", "In its projected form, r²SCAN sees the spin density only along the direction that is being tested, so a tilt of the spins away from that direction has no exchange field.", "The finest k-mesh has 2,000 points. The directions' energies are summed on it by tetrahedra, which have no smearing but converge more slowly with the k-mesh. The density, the spin and orbital moments and the elements' shares have a Gaussian smearing of 0.1 eV. The PAW data and the cutoff, of 528 eV, are the defaults of the DFT code."]}, "run_times": {"this_property": ["r²SCAN single point (16 atoms, 250 k-points, spin-polarised): 35 s on 8 vCPUs (Intel Xeon).", "NumPy and SciPy, dipolar sum over the spin density: 6 s on 8 vCPUs (Intel Xeon).", "r²SCAN single point with force-theorem magnetic anisotropy, continued from the converged state (16 atoms, 250 k-points, 2,000-point k-mesh for the non-self-consistent bands, spin-polarised): 5.0 min on 8 vCPUs (Intel Xeon).", "Together these used 45 vCPU-minutes."]}}